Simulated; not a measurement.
{"formula": "RbAgNpS3", "space_group": "Cmcm", "property": "magnetic ordering temperature, exchange couplings and magnons", "method": {"name": "r²SCAN+rVV10 fit to collinear orders' energies, with a classical Monte Carlo", "program": "The DFT code and UppASD 6.0.2", "known_error": "Our tests had too few crystals with such spins to give its error."}, "notes": ["These values belong to the calculated collinear order, which may well not be the real one, and another order would have others.", "The couplings are from the energies of collinear orders, with the relaxed crystal held. 12 runs were made, in cells of up to 24 atoms. The k-meshes have 32 to 81 points.", "The Curie–Weiss temperature is much rougher than an ordering temperature, and can have the wrong sign where couplings compete.", "With the same couplings, quantum spins S would have mean-field and Curie–Weiss temperatures (S + 1)/S times as large as these classical ones.", "The remaining notes are on the crystal's structure and ground state.", "A partly filled 5f shell has several states in r²SCAN, and a calculation can end in one that is up to 0.1 eV per atom above the lowest, with another gap and another ranking of the magnetic orders.", "The ground state's moments on neptunium are the spins alone, without the orbital moments that spin–orbit coupling brings. The real moments on neptunium, and their order, may be quite different, or they may vanish.", "r²SCAN puts the filled 5f levels of neptunium too high and the empty ones too low, so the real gap may be much wider than r²SCAN's.", "With spin–orbit coupling a gap in r²SCAN+rVV10 is usually too narrow, so it needn't be nearer the real one than the gap without.", "r²SCAN+rVV10 can choose the wrong magnetic order, or give one to a crystal that really has none."], "caution": "Some of these results are doubtful; see the notes after them.", "values": {"curie_temperature_K": null}, "structure": {"cell": {"a": 4.092, "b": 14.33, "c": 10.448}, "sites": [["Rb", "4c", 0, 0.259, 0.25], ["Ag", "4c", 0, 0.5456, 0.25], ["Np", "4a", 0, 0, 0], ["S", "4c", 0, 0.9407, 0.25], ["S", "8f", 0, 0.3766, 0.5393]], "relaxed_in": "r²SCAN+rVV10", "starting_structure": "a calculated one from the Open Quantum Materials Database"}, "ground_state": {"method": "r²SCAN+rVV10", "program": "dft", "energy_above_hull_meV_per_atom": 0, "magnetic_order": "ferromagnetic", "kind_of_order_is_decided_in_this_method": false}, "notes_on_the_results": {"notes": ["Because of the f moments of Np, none of the figures below is given as a value.", "They are fitted to E = −Σ J e·e over pairs of unit vectors, so a positive J favours parallel spins. There are 4 couplings, out to 7.5 Å, which take in those of longer bonds. The model lacks a coupling between spins two steps apart along a row of neighbours, at 8.2 Å, which no order in a merely doubled cell can show. The fit misses the energies by 0.01 meV per spin, where those energies span 17 meV per spin. The spins are Np 3.0 μB, by the orders' net moments. Spin–orbit coupling is left out, and the functional describes the f moments of Np badly, so what follows may be far from the truth.", "The chief couplings in meV, each with the first atom's number of such neighbours: Np–Np +5.33 (2 at 4.09 Å), +3.35 (2 at 5.22 Å), +0.51 (4 at 6.64 Å), −0.01 (4 at 7.45 Å).", "All of one atom's couplings add up to: Np +19.4 meV.", "Cooled in UppASD, the model ends in another collinear order, 0.04 meV per spin below this order. That gain is 0.4% of the cooled state's energy. In that state the Np–Np pairs at 7.45 Å that are parallel in this order have a mean cosine of −1.00.", "In a classical Monte Carlo (UppASD) the cooled state orders at 34 K, against 75 K in mean field. That state isn't the collinear order that was calculated. In one direction its order has next to no stiffness, since its layers or chains are hardly coupled or since couplings cancel, and a lone layer or chain of such spins never quite orders. So the Monte Carlo's figure is only an estimate: the temperature at which the order spreads across the finite sample that was simulated, or across one of its layers. Whether and where the real crystal orders would depend on its anisotropy and on quantum fluctuations, which are left out. The Curie–Weiss temperature is +75 K for these classical spins.", "The remaining notes are on the crystal's structure and ground state.", "The magnetic order is undecided, since the lowest states are too close to rank with confidence."]}, "run_times": {"this_property": ["r²SCAN+rVV10 single point, 11 runs (spin-polarised): from 61 s (24 atoms, 36 k-points) to 8.2 min (24 atoms, 40 k-points) on 16 vCPUs, summing to 29 min.", "r²SCAN+rVV10 single point (12 atoms, 81 k-points, spin-polarised): 2.0 min on 4 vCPUs (Intel Xeon).", "UppASD, classical Heisenberg Monte Carlo temperature scan with the model's ground state (2 spins and 12 couplings per cell, supercells of some thousands of spins): 36 s on 16 vCPUs (AMD EPYC).", "Together these used 8.1 vCPU-hours."]}}